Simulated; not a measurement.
{"material": "amorphous Sc₀.₆Zr₀.₄O₁.₇ on 4H-SiC", "family": "amorphous insulators on GaN and silicon carbide", "design": {"channel": "4H-SiC", "host": "Sc", "guest": "Zr", "share": 0.4, "nitrogen": 0}, "what": "band alignment of amorphous Sc₀.₆Zr₀.₄O₁.₇ on 4H-SiC(0001)", "method": "The line-up is the mean of 10 stacks in r²SCAN, and the insulator's edges are the median of 6 vibrating cells in dielectric-dependent PBE0. All were quenched with the learned potential PET-MAD. The channel's edges are HSE06's, with spin–orbit coupling. The code is our DFT code, but for the channel's lattice and spin–orbit shift and the permittivity, which are VASP's. The interfaces are abrupt, with no interlayer. A stack has a gap if r²SCAN gives it over 0.3 eV at its one k-point. The others are averaged in, and the barriers are unsound if they are the majority. The optical permittivity is from r²SCAN in VASP.", "check_against_measurements": {"summary": "Barriers for holes were compared with 18 photoemission values from three groups, mostly of simple oxides on GaN. A change of insulator within one group's values was 0.63 eV off, against 1.03 eV for predicting no change, but among the metal oxides alone it was hardly better than predicting no change. Barriers for electrons failed the same check (1.6 eV off, no better than no change), and oxynitrides, the interface's own dipole and the other properties are unchecked.", "properties": {"barrier for holes": {"bar": "missed, with an error in a change of 0.63 eV, where 0.5 was allowed and predicting no change gives 1.03", "least_change_taken_as_resolved": "0.65 eV"}}, "failed": {"barrier for electrons": "an error in a change of 1.63 eV, against a bar of 0.50 and 1.60 for predicting no change"}}, "known_limit": "Against 12 measured cases on GaN and SiC, ten of this method's conduction edges were within about 0.8 eV, as often high as low. MgO's was about 3 eV too low, and that of an oxide of Al and Ti 1.5 eV too high. So a change in the barrier for electrons between insulators was no better than predicting none.", "caveats": ["By our own rule, a cell is partly crystallised if its cations' strongest Bragg peak is over half a perfect crystal's. Glassy ones have 0.15 to 0.4 of it, and some lie between.", "The hybrid's gaps of these glasses can miss those of real films by about 2 eV either way. Silica's is 9.9 eV against a measured 8.9 (Afanas'ev and Stesmans, 2000), and MgO's barriers on GaN are 2.3 eV for holes and 0.1 for electrons, against a measured 1.2 and 2.8 (Supardan and colleagues, 2019)."], "percent_of_stacks_with_a_gap": 100.0, "channel_gap_ev": 3.137, "values": {"electron_barrier_ev": 0.311, "hole_barrier_ev": 2.188, "insulator_gap_ev": 5.636, "density_g_cm3": 4.376, "optical_permittivity": 4.329}, "standard_errors_of_sampling": {"electron_barrier_ev": 0.099, "hole_barrier_ev": 0.059, "insulator_gap_ev": 0.097, "density_g_cm3": 0.046, "optical_permittivity": 0.037}, "partly_crystallised_but_counted_with_the_rest": {"stacks": "2 of 10", "cells_of_the_glass": "0 of 6"}, "definitions": "The barrier for holes is the channel's valence edge less the insulator's, and that for electrons is the insulator's conduction edge less the channel's. By our own rule, the glass's valence edge passes over one filled level for every 20 anions, which in oxides usually puts it 0.2 to 0.7 eV under the highest, and with nitrogen can put it further. Its conduction edge passes over up to as many empty levels that are spread over fewer than ten atoms.", "run_times": ["r²SCAN and HSE06 on the channel's crystal in our DFT code (8 atoms): 8 s on 16 vCPUs (Intel Xeon).", "melt, quench and vibrations of the glass with PET-MAD, 6 runs (108 atoms): 1,836 to 2,384 s each on 4 vCPUs (AMD EPYC).", "r²SCAN relaxation of the glass in our DFT code, 6 runs (108 atoms): 117 to 609 s each on 16 vCPUs (AMD EPYC, Intel Xeon).", "levels of the glass in our DFT code, once with HSE06 and twice with dielectric-dependent PBE0, 6 runs (108 atoms): 247 to 283 s each on 16 vCPUs (AMD EPYC).", "melt and quench of the insulator on the channel with PET-MAD, 10 runs (280 atoms): 888 to 2,321 s each on 16 vCPUs (AMD EPYC, Intel Xeon).", "r²SCAN relaxation of the stack in our DFT code, 10 runs (376 atoms): 186 to 505 s each on 16 vCPUs (AMD EPYC, Intel Xeon)."]}